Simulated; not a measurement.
{"formula": "InGaTe2", "space_group": "I4/mcm", "property": "phonon spectrum", "method": {"name": "harmonic phonons by finite displacements in r²SCAN+rVV10", "program": "Our DFT code for the forces and phonopy 4.13 for the interpolation, with our own scripts for the force constants and sums", "known_error": "In our tests of r²SCAN, 11 of 136 crystals with a measured structure had an imaginary mode, and in 7 crystals whose lowest mode was at 20i to 73i cm⁻¹, VASP's lay within 9 cm⁻¹ of it."}, "notes": ["The force constants are from frozen waves at 4 distinct wavevectors, on a superlattice that is at least 13 Å across.", "The electrons are smeared by 0.15 eV, which weakens any anomaly that comes from the Fermi surface.", "The zone's boundary is listed only where a wave doubles the cell.", "In a metal an imaginary mode can depend on the functional: in our test on a compound without moments, one of about 70i cm⁻¹ in r²SCAN was a real 75 in PBEsol.", "The k-points can move a metal's low modes far: in our tests a denser mesh raised one by half in one metal, and made a large imaginary one real in another.", "The dispersion's lines are in the reciprocal axes of the conventional cell, and run from Γ up to the wave that doubles the primitive cell. A point with * is interpolated, which is least sure for the lowest branches, and can make a real mode imaginary.", "A negative frequency is an imaginary one.", "Wavevectors q are in the reciprocal axes of the conventional cell. After ≡ comes the shortest equivalent one.", "The values leave out spin–orbit coupling."], "caution": "Some of these results are doubtful; see the notes after them.", "values": {"has_imaginary_modes": true, "most_imaginary_frequency_cm-1": -43, "most_imaginary_at": "Γ", "highest_frequency_cm-1": 227, "optical_frequencies_at_gamma_cm-1": [-43, -34, 8, 8, 41, 41, 67, 67, 80, 80, 82, 86, 106, 114, 136, 168, 168, 176, 196, 196, 227], "frequencies_at_zone_boundary_cm-1": {"q = (1/2, 1/2, 0)": [-28, -2, 19, 22, 32, 39, 51, 56, 61, 63, 69, 73, 73, 84, 95, 106, 114, 136, 166, 170, 178, 196, 209, 226], "q = (0, 0, 1) ≡ (1, 0, 0)": [-27, -13, -13, 40, 40, 54, 57, 57, 61, 61, 63, 72, 80, 80, 82, 107, 120, 136, 167, 167, 180, 207, 207, 224], "q = (1/2, 0, 1/2)": [24, 24, 30, 30, 46, 46, 54, 54, 59, 59, 70, 70, 74, 74, 86, 86, 128, 128, 169, 169, 200, 200, 209, 209]}, "dispersion_cm-1": {"(ζ, 0, 0)": {"ζ = 0": [-43, -34, 0, 0, 0, 8, 8, 41, 41, 67, 67, 81, 81, 82, 86, 106, 114, 136, 168, 168, 176, 196, 196, 227], "ζ = 1/4*": [-32, -31, 8, 12, 14, 18, 26, 44, 48, 65, 68, 77, 80, 83, 88, 106, 115, 135, 167, 169, 177, 198, 198, 227], "ζ = 1/2*": [-29, 8, 13, 23, 32, 39, 43, 49, 60, 61, 67, 73, 79, 83, 88, 106, 118, 135, 165, 169, 179, 202, 203, 226], "ζ = 3/4*": [-28, -6, -4, 35, 42, 52, 53, 56, 58, 63, 66, 68, 79, 83, 85, 106, 120, 135, 166, 168, 180, 206, 206, 224], "ζ = 1": [-27, -13, -13, 40, 40, 54, 57, 57, 61, 61, 63, 72, 80, 80, 82, 107, 120, 136, 167, 167, 180, 207, 207, 224]}, "(ζ, ζ, 0)": {"ζ = 0": [-43, -34, 0, 0, 0, 8, 8, 41, 41, 67, 67, 81, 81, 82, 86, 106, 114, 136, 168, 168, 176, 196, 196, 227], "ζ = 1/8*": [-38, -32, 5, 9, 11, 14, 20, 41, 47, 66, 68, 78, 81, 82, 87, 106, 115, 135, 167, 168, 177, 196, 198, 227], "ζ = 1/4*": [-30, -18, 6, 15, 17, 26, 36, 40, 58, 63, 70, 75, 78, 81, 91, 106, 115, 135, 166, 169, 177, 196, 203, 226], "ζ = 3/8*": [-29, 4, 18, 21, 28, 36, 45, 47, 62, 66, 69, 72, 74, 83, 94, 106, 115, 135, 166, 170, 178, 196, 207, 226], "ζ = 1/2": [-28, -2, 19, 22, 32, 39, 51, 56, 61, 63, 69, 73, 73, 84, 95, 106, 114, 136, 166, 170, 178, 196, 209, 226]}, "(0, 0, ζ)": {"ζ = 0": [-43, -34, 0, 0, 0, 8, 8, 41, 41, 67, 67, 81, 81, 82, 86, 106, 114, 136, 168, 168, 176, 196, 196, 227], "ζ = 1/4*": [-23, -6, -6, 21, 26, 26, 42, 44, 44, 64, 64, 80, 81, 81, 81, 88, 125, 130, 169, 169, 188, 197, 197, 222], "ζ = 1/2*": [-8, -8, 35, 35, 39, 55, 55, 56, 56, 57, 66, 73, 74, 76, 82, 82, 125, 131, 169, 169, 200, 200, 208, 208], "ζ = 3/4*": [-13, -13, 18, 39, 39, 54, 54, 55, 62, 62, 66, 69, 78, 81, 81, 98, 122, 134, 168, 168, 189, 205, 205, 220], "ζ = 1": [-27, -13, -13, 40, 40, 54, 57, 57, 61, 61, 63, 72, 80, 80, 82, 107, 120, 136, 167, 167, 180, 207, 207, 224]}}, "density_of_states": {"bin_width_cm-1": 20, "percent_of_modes": [7, 11, 16, 18, 11, 2, 7, 0, 9, 6, 8, 2], "percent_imaginary": 3.0}, "mean_frequency_cm-1": null, "zero_point_energy_meV_per_atom": null, "vibrational_entropy_J_per_K_mol_atoms": null, "isochoric_heat_capacity_J_per_K_mol_atoms": null}, "structure": {"cell": {"a": 8.41, "c": 6.743}, "sites": [["In", "4a", 0, 0, 0.25], ["Ga", "4b", 0, 0.5, 0.25], ["Te", "8h", 0.1717, 0.6717, 0]], "relaxed_in": "r²SCAN+rVV10", "starting_structure": "a calculated one from the Materials Project"}, "ground_state": {"method": "r²SCAN+rVV10", "program": "our DFT code", "energy_above_hull_meV_per_atom": 79, "magnetic_order": "none"}, "notes_on_the_results": {"notes": ["The imaginary modes weren't calculated again with more k-points, although too few can make one where the bands are steep.", "There are imaginary modes at 3 of the 4 wavevectors that were calculated. The lowest calculated mode is 43i cm⁻¹ at Γ. It has 57% of its kinetic energy on Te and 43% on In. In moves furthest. So the crystal, as calculated, would distort at 0 K, unless zero-point motion prevents it. Heat can make such a structure stable, which harmonic phonons can't show.", "The sums over the modes don't count as values, since they need every mode to be real. With every imaginary mode, which is 3.0% of all, taken as a real one of the same size, the sums over the zone give a mean frequency of 94 cm⁻¹, a zero-point energy of 17.5 meV per atom, and at 298 K an entropy of 52.0 and a heat capacity of 24.3 J/(K·mol of atoms). The lowest gap in the spectrum runs from 107 to 114 cm⁻¹.", "It's calculated as a metal, without LO–TO splitting, so if the real crystal has a gap, the top of each band of modes may be too low.", "The remaining notes are on the crystal's structure and ground state.", "The ground state's bands, in r²SCAN+rVV10, touch or overlap only slightly, and that functional can close a real gap."]}, "run_times": {"this_property": ["Our DFT code, r²SCAN+rVV10 single point (8 atoms, 360 k-points): 19 s on 4 vCPUs (AMD EPYC).", "Our DFT code, r²SCAN+rVV10 single point, 19 runs: from 20 s (8 atoms, 360 k-points) to 56 s (16 atoms, 180 k-points) on 16 vCPUs (AMD EPYC), summing to 13 min.", "phonopy, phonon spectrum and thermal properties from given force constants (8 atoms): 2 s on 4 vCPUs (Intel Xeon).", "phonopy, phonon density of states from given force constants (8 atoms): 1 s on 4 vCPUs (Intel Xeon).", "phonopy, phonon dispersion from given force constants (8 atoms): 1 s on 4 vCPUs (Intel Xeon).", "Together these used 3.4 vCPU-hours."]}}